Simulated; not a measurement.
{"material": "amorphous Ti₆₀Zr₂₅Al₁₅ oxide", "nominal_atomic_percent": {"Al": 5.13, "O": 65.81, "Ti": 20.51, "Zr": 8.55}, "how_its_cells_were_made": "The learned potential PET-MAD-S 1.6 cooled 6 melts of about 99 atoms (starting temperature 3300 to 3800 K) at 74 to 85 K/ps, with its pressure corrected to DFT's, to 45% of their starting temperature, and then to 300 K in a few ps. VASP, in r²SCAN+rVV10 without spin, then relaxed each glass's atoms and volume at 0 K. Springs kept the hot anions from pairing. So fast a quench leaves more disorder than a real glass has, and the composition may really crystallise or unmix.", "cell": "Number 4 of 6. One cell's values scatter about the glass's.", "atoms_in_the_cell": {"Al": 4, "O": 66, "Ti": 21, "Zr": 9}, "structure": {"method": "A learned potential's quench, last relaxed in r²SCAN+rVV10 by our DFT code.", "cubic_cell_side_angstrom": 10.516, "positions_angstrom": {"Al": [[10.44, 7.27, 1.76], [2.82, 3.09, 10.4], [5.49, 6.43, 3.31], [6.73, 3.66, 7.15]], "O": [[5.98, 5.61, 0.08], [7.72, 7.89, 6.96], [4.13, 0.85, 5.72], [3.07, 9.15, 3.96], [8.47, 8.06, 3.78], [5.94, 1.9, 7.41], [3.67, 5.67, 9.93], [9.84, 2.04, 9.74], [9.53, 4.42, 8.42], [0.95, 4.31, 6.41], [2.49, 9.3, 6.81], [4.17, 6.89, 1.96], [7.3, 5.35, 7.0], [1.45, 6.92, 5.27], [0.9, 8.15, 2.89], [2.74, 2.52, 7.08], [8.07, 4.31, 3.5], [9.76, 10.3, 4.11], [1.08, 9.65, 9.35], [1.93, 1.56, 10.34], [8.23, 6.64, 9.25], [6.82, 1.17, 10.06], [10.36, 8.97, 6.83], [1.96, 5.24, 3.46], [6.83, 3.77, 9.02], [6.69, 6.37, 4.76], [6.05, 3.12, 5.34], [5.8, 8.39, 3.23], [3.29, 3.5, 1.51], [7.43, 10.31, 2.0], [6.41, 8.11, 0.37], [3.67, 8.5, 9.94], [8.86, 7.7, 1.12], [8.77, 9.65, 9.27], [8.3, 2.83, 6.74], [4.35, 2.96, 9.51], [4.89, 8.52, 6.29], [2.37, 9.87, 1.46], [4.95, 4.57, 7.28], [6.54, 2.62, 1.61], [1.57, 0.62, 5.05], [1.52, 1.65, 2.56], [10.27, 0.11, 1.65], [5.14, 0.79, 3.08], [9.12, 2.28, 1.75], [4.24, 6.56, 4.69], [0.99, 6.71, 0.51], [3.55, 0.2, 8.43], [9.93, 5.91, 2.83], [8.65, 0.29, 6.83], [6.87, 10.13, 5.2], [0.16, 3.58, 3.91], [0.28, 6.7, 7.98], [8.6, 4.61, 0.73], [0.64, 1.13, 7.55], [7.88, 1.76, 4.11], [9.44, 5.94, 5.54], [4.48, 0.58, 0.25], [5.77, 9.8, 8.44], [0.69, 3.63, 1.32], [5.42, 7.21, 8.44], [3.34, 3.11, 4.41], [2.79, 7.16, 7.88], [7.08, 6.45, 2.31], [1.72, 4.05, 9.32], [5.42, 4.64, 3.13]], "Ti": [[5.84, 0.93, 1.44], [7.38, 8.41, 2.23], [2.68, 10.19, 10.32], [8.8, 0.73, 2.9], [8.95, 5.9, 7.65], [2.31, 0.69, 6.61], [4.18, 2.69, 5.92], [9.77, 4.05, 2.37], [8.33, 6.13, 4.04], [7.49, 1.45, 5.99], [2.24, 3.39, 2.92], [0.38, 1.68, 0.94], [10.21, 10.16, 8.32], [7.72, 6.16, 0.49], [6.49, 3.34, 3.44], [5.1, 4.59, 9.18], [4.71, 7.13, 0.21], [4.05, 8.82, 7.94], [1.36, 7.79, 6.84], [5.27, 1.0, 8.93], [0.59, 5.13, 4.9]], "Zr": [[2.69, 7.17, 3.51], [5.58, 6.55, 6.45], [8.6, 9.16, 5.62], [7.24, 8.49, 8.91], [0.53, 3.09, 7.97], [1.71, 6.11, 9.37], [8.03, 2.76, 10.33], [4.93, 9.83, 4.52], [1.31, 10.2, 3.25]]}}, "density": {"method": "The volume that VASP's r²SCAN+rVV10 gave after the learned potential's quench.", "known_error": "It was 4% from the measured density (root mean square) in 45 oxide glasses and dense films.", "g_per_cm3": 4.27}, "thermal_conductivity": {"method": "Calculated by the harmonic theory of Allen and Feldman, in r²SCAN+rVV10 without spin, by our plane-wave PAW DFT code. That relaxed the cell's atoms again at its volume, to 0.003 eV/Å, and found its force constants by perturbation theory, at 500 eV and Γ. They were interpolated to 4×4×4 wavevectors, with the long-ranged forces of the Born charges. A mode's diffusivity sums its couplings to the others by the heat flux, and we gave that sum's delta function a Gaussian's standard deviation of 1.2 meV, which is four spacings of the lower half of the modes. The modes have Bose–Einstein statistics, and the structure is frozen at every temperature. Anharmonicity, the long free paths of sound waves, any electrons' heat and a film's interfaces are left out.", "known_error": "It usually reads low, and it failed its check on films. For about 55 bulk oxide glasses at room temperature, it gave a median 0.8 of the measured value, and 0.65 to 1.1 for eight in ten. About a quarter of those were measured as diffusivities, which we multiplied by our own heat capacities. For 19 oxide and nitride films the median was 0.8 too, but that range was 0.5 to 1.6, and it predicted the changes between one laboratory's films no better than assuming none. In–Zn and In–Ga–Zn oxides read 0.45 to 0.75, and no oxide of Hf or Zr could be checked. Other temperatures are nearly unchecked, and the cold values can be much lower still, as Si₃N₄'s was at 100 K.", "at_300_k_w_per_m_k": 1.1, "along_x_y_and_z_at_300_k_w_per_m_k": [1.08, 1.09, 1.12], "by_temperature_w_per_m_k": {"100 K": 0.479, "150 K": 0.712, "200 K": 0.883, "250 K": 1.01, "300 K": 1.1, "400 K": 1.21, "500 K": 1.28, "600 K": 1.32}}, "dielectric_response": {"method": "Perturbation theory in r²SCAN+rVV10 by our DFT code, on a shifted 2×2×2 mesh, with the ions' part from the harmonic modes at Γ. One soft mode can dominate that part in a cell.", "known_error": "These weren't themselves checked against measurements. In 356 oxide cells both constants were a median 2% above those of a method in VASP, whose static constant erred by about 25% against measured oxides. That one was 1.6 to 1.8 times too high for five of nine films with much La or Zr, and only 0.4 to 0.6 of the four highest measured constants, those of Nb₂O₅, SrTa₂O₆, LaLuO₃ and a bismuth borate.", "electronic_dielectric_constant": 4.91, "static_dielectric_constant": 26.1, "mean_born_charges_e": {"Al": 3.29, "O": -2.54, "Ti": 4.96, "Zr": 5.63}}, "run_times": ["r²SCAN+rVV10 relaxation, perturbation theory with a field and Allen–Feldman sums in our DFT code (100 atoms): 438 s on 16 vCPUs (AMD EPYC)."]}